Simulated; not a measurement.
{"formula": "Mo3Cr3Ga2", "space_group": "R32", "property": "magnetic ground state among collinear orders", "method": {"name": "r²SCAN", "program": "dft", "known_error": "On metals of V to Ni other than oxides and halides in our tests, it told rightly whether a magnet has a net moment or is an antiferromagnet in 82 of 96, made strong magnets' net moments 14% too large on average, and gave moments to 13 of 22 that have no magnetic order. Its competing phases and elements may have used any of our builds. Put on one zero, their energies agreed within 0.13 meV per atom in nine of ten, but about one magnetic run in fifty ended in another state."}, "notes": ["The moments are spins alone, and a site's is that within a sphere whose radius is about 0.4 of its atom's shortest bond.", "Moments that are too large can reverse the polarisation's sign, as they do in iron.", "r²SCAN puts the magnetic metals Cr, Fe and Co too low in energy beside many of their compounds, so one that has been made can seem unstable, most of all where that element is among its competing phases.", "In our tests r²SCAN made most magnetic metals' net moments too large, a few by over half. A weak moment can be several times too large, and even a large one may not be real."], "caution": "Some of these results are doubtful; see the notes after them.", "values": {"magnetic_order": "ferrimagnetic", "kind_of_order_is_decided_in_this_method": true, "net_moment_μB_per_formula_unit": 0.71, "magnetisation_T": 0.075, "site_moments_μB": {"Mo": [0.21, -0.31], "Cr": [1.5, -1.75]}, "spin_polarisation_at_fermi_level_percent": -1, "list_of_orders": [{"order": "the ground state's order (spins opposed in 2/3 of the Cr–Cr pairs at 2.90 Å and none at 4.77 Å)", "energy_meV_per_magnetic_atom": -35}, {"order": "spins opposed in all of the Cr–Cr pairs at 2.90 Å and 1/3 at 4.77 Å (1.0 to 1.3 μB on Cr)", "energy_meV_per_magnetic_atom": -16.3}, {"order": "spins opposed in 1/3 of the Cr–Cr pairs at 2.90 Å and 1/3 at 4.77 Å (0.5 to 1.2 μB on Cr)", "energy_meV_per_magnetic_atom": -6.9}, {"order": "spins opposed in 2/3 of the Cr–Cr pairs at 4.77 Å (1.3 μB on only 1/3 of the Cr)", "energy_meV_per_magnetic_atom": -2.8}, {"order": "parallel spins (0.7 μB on Cr)", "energy_meV_per_magnetic_atom": 0}]}, "structure": {"cell": {"a": 6.805, "c": 8.279}, "sites": [["Mo", "9d", 0.7528, 0, 0], ["Cr", "9e", 0.2559, 0, 0.5], ["Ga", "6c", 0, 0, 0.2591]], "relaxed_in": "r²SCAN", "starting_structure": "a calculated one from the Open Quantum Materials Database"}, "ground_state": {"method": "r²SCAN", "program": "dft", "energy_above_hull_meV_per_atom": 130}, "notes_on_the_results": {"notes": ["By their coarse meshes of k-points, the list's energies can be several meV off.", "The polarisation is averaged over about 0.1 eV, and is negative since it favours the minority spin.", "Spins are opposed in 2/3 of the Cr–Cr pairs at 2.91 Å and in 2/3 at 3.02 Å.", "This is the lowest state found from 16 collinear starts. The list's distances and energies, per Cr, are from rougher runs with fewer k-points, on the structure relaxed from parallel spins. With the two compared states relaxed and with the full k-points, this state lies 44 meV per Cr below parallel spins. The list leaves out further states, from +9.2 up.", "By our own fit to the orders' energies, the couplings compete. So a non-collinear order, which this search leaves out, may be lower.", "In its magnetic order, a distortion strains the crystal by up to 0.4% and shifts atoms by up to 0.01 Å, which is averaged out in the structure that is given."]}}